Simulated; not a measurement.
{"formula": "Sr6YMn(BO3)6", "space_group": "P-1", "property": "pair of antisites", "of": {"defect": "Sr and Y on each other's sites", "charge": 0}, "method": {"name": "r²SCAN+U (U = 1.7 eV on Mn) supercell, relaxed in a fixed cell", "program": "dft", "known_error": "It wasn't checked against measurement; in our tests larger cells changed it by up to 0.52 eV, and may change it by more where the two atoms aren't neighbours or leave their sites."}, "notes": ["Only the neutral defect was calculated, though in a crystal with a gap a charged one may cost less.", "An element's sites are numbered in the order in which the structure lists them.", "The remaining notes are on the crystal's structure and ground state.", "In our tests on oxides, the gap in r²SCAN with a U missed measured ones by 0.5 eV on average, and was about as often too wide as too narrow.", "r²SCAN+U can choose the wrong magnetic order, or give one to a crystal that really has none.", "With a U, an order of the d orbitals can distort a crystal far more than it really does."], "caution": "Some of these results are doubtful; see the notes after them.", "structure": {"cell": {"a": 7.629, "b": 7.636, "c": 7.786, "alpha": 104.65, "beta": 105.67, "gamma": 105.36}, "sites": [["Sr", "2i", 0.1648, 0.2639, 0.6536], ["Sr", "2i", 0.2703, 0.6494, 0.1625], ["Sr", "2i", 0.3487, 0.8311, 0.7356], ["Y", "1a", 0, 0, 0], ["Mn", "1h", 0.5, 0.5, 0.5], ["B", "2i", 0.0518, 0.3743, 0.2978], ["B", "2i", 0.2968, 0.0498, 0.3782], ["B", "2i", 0.3793, 0.2985, 0.0398], ["O", "2i", 0.008, 0.819, 0.7219], ["O", "2i", 0.0679, 0.5523, 0.8009], ["O", "2i", 0.183, 0.2779, 0.985], ["O", "2i", 0.2015, 0.9302, 0.4528], ["O", "2i", 0.2345, 0.5003, 0.4315], ["O", "2i", 0.2786, 0.9899, 0.1892], ["O", "2i", 0.4284, 0.2346, 0.4993], ["O", "2i", 0.442, 0.1862, 0.9215], ["O", "2i", 0.4926, 0.5627, 0.7892]], "relaxed_in": "r²SCAN+U (U = 1.7 eV on Mn)", "starting_structure": "a calculated one from the Materials Cloud three-dimensional crystals database, as copied in the data set Massive Atomic Diversity"}, "values": {"energy_to_exchange_two_nearby_atoms_eV": 0.8}, "ground_state": {"method": "r²SCAN+U", "program": "dft", "energy_above_hull_meV_per_atom": 0, "magnetic_order": "ferromagnetic", "kind_of_order_is_decided_in_this_method": false}, "notes_on_the_results": {"notes": ["Two nearby atoms of unlike elements, from among B, Mn, Sr and Y, were exchanged in a ferromagnetic supercell of 128 atoms that repeats every 12.1 Å, and all atoms were relaxed in the fixed cell.", "The cheapest pair that stays exchanged is Sr3–Y (4.51 Å), whose exchange takes 0.80 eV.", "The mean distance to the atoms that were nearest to each site goes from 2.63 to 2.43 Å with Y on Sr3's site (7 O, which end at 2.32 to 2.74 Å) and from 2.27 to 2.49 Å with Sr on Y's site (6 O). The only distance that shortens by 0.4 Å or more, to under 3.6 Å, is O–O, from 3.97 to 3.37 Å.", "The crystal's gap in r²SCAN+U is 1.48 eV, and the swap leaves no level deep in it, and no free electrons or holes.", "With a U, electrons can settle in several states. Those beside the swap weren't fully searched, and no start moved an electron between atoms, so a lower state may have been missed.", "A learned potential (PET-OMat) gave DFT its first guesses, and found no other low minimum by pushing the atoms around this pair, leaving aside any in which it goes back. Also relaxed: Sr2–Y (4.52 Å), 0.05 eV higher; Sr1–Y (4.02 Å), 0.08 eV higher; Sr2–Y (4.03 Å), 0.10 eV higher; Sr3–Y (4.05 Å), 0.11 eV higher; Mn–Y (4.59 Å), 0.58 eV higher; B2–Sr3 (3.58 Å) from a pushed guess, 4.81 eV higher; B3–Y (3.05 Å), 4.93 eV higher; B2–Sr2 (3.02 Å), 6.46 eV higher; B1–Sr2 (3.69 Å), 6.64 eV higher; B3–Sr1 (2.92 Å), 8.82 eV higher; B2–Sr3 (3.05 Å), 9.52 eV higher. B2–Sr1 (2.92 Å), B3–Sr3 (2.89 Å) and B1–Sr2 (2.92 Å) don't count, since on relaxing one of the two atoms goes back to its own site. Further pairs were relaxed only with that potential, which puts Mn–Sr1 (3.39 Å), Mn–Sr2 (3.37 Å), Mn–Sr3 (3.38 Å) and 15 more higher, though it can misrank them.", "The remaining notes are on the crystal's structure and ground state.", "The crystal's relaxation began in space group R-3 with 32 atoms in the primitive cell, and didn't keep that symmetry.", "The magnetic order is undecided, since the lowest states are too close to rank with confidence. The spins lie 7.6 Å or more apart and hardly couple, so they would be paramagnetic at all but the lowest temperatures.", "The gap depends on the order: in r²SCAN+U and on the same k-points, another state, with opposed spins and no net moment, has a gap that is 0.07 eV wider."]}, "run_times": {"this_property": ["The learned potential PET-OMat, relaxations of a supercell with an antisite pair, 2 runs (128 atoms): 6.1 min (8 defect positions) and 8.0 min (25 defect positions) on 16 vCPUs (AMD EPYC).", "r²SCAN+U relaxation in a fixed cell, 17 runs (128 atoms, 4 k-points, spin-polarised): from 1.9 min (11 steps) to 14 min (33 steps) on 16 vCPUs, summing to 1.7 h.", "r²SCAN+U single point, 9 runs (spin-polarised): from 7 s (32 atoms, 16 k-points) to 3.7 min (128 atoms, 12 k-points) on 16 vCPUs, summing to 17 min.", "Together these used 36 vCPU-hours.", "Its runs, timed or not, include those on the perfect crystal."]}}